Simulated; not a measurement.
{"material": "amorphous Sc₀.₉Al₀.₁O₁.₅ on Ge", "family": "amorphous insulators on silicon, germanium and other cubic channels", "design": {"channel": "Ge", "host": "Sc", "guest": "Al", "share": 0.1, "nitrogen": 0}, "what": "one periodic stack of amorphous Sc₀.₉Al₀.₁O₁.₅ and Ge(001), with two interfaces", "formula": "Al5Sc47Ge88O94", "method": "A stack is periodic, with two abrupt interfaces on Ge(001), and has no native oxide, interlayer, hydrogen or fixed charge. The insulator has just enough extra anions to take the electrons of the faces' cut bonds. The insulator was melted and quenched between the faces by the learned potential PET-MAD, with every mass set to 25 u, under restraints that keep the channel whole, its back bonds free of anions, the anions apart and the film unpolarised. Then r²SCAN relaxed it for up to about eight steps at one k-point, with the channel's inner planes held, and lined up the two sides by the potentials at their atoms. The insulator's edges are medians over 6 cells of the glass alone, which PET-MAD quenched and r²SCAN relaxed. They are from PBE0 with 1/ε∞ of exact exchange, in one snapshot of PET-MAD's zero-point and 300 K vibrations. The channel's edges are HSE06's at r²SCAN's lattice, with the valence edge raised as spin–orbit coupling raises r²SCAN's. The code is our DFT code, but for the channel's lattice and spin–orbit shift and the glass's ε∞, which are VASP's.", "check_against_measurements": {"summary": "This method failed its check, against internal photoemission from one group on 12 channels and photoemission from seven groups on silicon. Between channels, a change in the insulator's conduction edge over the channel's valence edge was 0.68 eV off (root mean square), where 0.5 was allowed and predicting no change gives 0.70. A change of insulator was 0.69 eV off for electrons, against 0.64, and 0.87 for holes, against 0.92. Without silica, both were about twice as far off as predicting no change. Against internal photoemission, the conduction edges of insulators other than silica lay 0.5 eV too low on silicon, on average, and 0.5 eV too high on germanium. Barriers for holes were 0.7 eV too high on average, and Al₂O₃'s and HfO₂'s on silicon 0.9 to 2.3 eV too high. Nine of the alloy channels weren't compared, SiGe among them. The channel's gap, which the barrier for electrons subtracts, is unchecked, as are the density, the permittivity and the bonds.", "properties": {}}, "caveats": ["The potential feels no long-range field, and it sets where the ions near the interface end up, and so the interface's dipole. Melting eight pairs again in r²SCAN moved their mean barriers by up to 0.7 eV, and the standard errors leave that out.", "A stack has a gap if r²SCAN gives it over 0.3 eV at its one k-point. The others are averaged in, and the mean is unsound if they are the majority.", "By our own rule, a cell is partly crystallised if its cations' strongest Bragg peak is over half a perfect crystal's. Glassy ones have 0.15 to 0.4 of it, and some lie between.", "The hybrid's gaps of these glasses can miss those of real films by about 2 eV either way. Silica's is 9.9 eV against a measured 8.9 (Afanas'ev and Stesmans, 2000)."], "this_stack": {"electron_barrier_ev": 2.221, "hole_barrier_ev": 3.121, "r2scan_gap_at_one_k_point_ev": 0.866}, "mean_of_all_stacks": {"electron_barrier_ev": 2.699, "hole_barrier_ev": 2.643, "percent_with_a_gap": 100.0}, "partly_crystallised": false, "strongest_bragg_peak_of_the_cations": 0.247, "mean_atom_of_the_channel_faces": {"bonds_to_insulator_anions": 2.125, "bonds_to_insulator_cations": 0.0, "bonds_along_the_face": 0.0, "share_with_under_four_bonds": 0.0}, "largest_force_left_ev_angstrom": 0.222, "quench_ps": 13.8, "structure_from_learned_potential": {"lattice_angstrom": [[11.361, 0.0, 0.0], [0.0, 11.361, 0.0], [0.0, 0.0, 32.25]], "sites_fractional": [["Ge", 0.9825, 0.9762, 0.4432], ["Ge", 0.2707, 0.2687, 0.4402], ["Ge", 0.0248, 0.5173, 0.4402], ["Ge", 0.2382, 0.7462, 0.4472], ["Ge", 0.535, 0.0272, 0.4423], ["Ge", 0.7436, 0.2385, 0.4464], ["Ge", 0.4815, 0.4776, 0.4453], ["Ge", 0.7671, 0.7659, 0.4386], ["Ge", 0.1347, 0.3792, 0.3959], ["Ge", 0.3864, 0.1292, 0.3984], ["Ge", 0.1273, 0.875, 0.3985], ["Ge", 0.3788, 0.6299, 0.4019], ["Ge", 0.6288, 0.3735, 0.4004], ["Ge", 0.8773, 0.1263, 0.4], ["Ge", 0.6332, 0.8841, 0.3963], ["Ge", 0.882, 0.628, 0.3968], ["Ge", 0.0028, 0.2511, 0.3549], ["Ge", 0.254, 0.0037, 0.3553], ["Ge", 0.0044, 0.752, 0.3525], ["Ge", 0.256, 0.5081, 0.3533], ["Ge", 0.5046, 0.2538, 0.3531], ["Ge", 0.756, 0.0058, 0.3524], ["Ge", 0.5031, 0.7533, 0.3553], ["Ge", 0.7511, 0.5011, 0.355], ["Ge", 0.125, 0.125, 0.3082], ["Ge", 0.375, 0.375, 0.3082], ["Ge", 0.125, 0.625, 0.3082], ["Ge", 0.375, 0.875, 0.3082], ["Ge", 0.625, 0.125, 0.3082], ["Ge", 0.875, 0.375, 0.3082], ["Ge", 0.625, 0.625, 0.3082], ["Ge", 0.875, 0.875, 0.3082], ["Ge", 0.0, 0.0, 0.2642], ["Ge", 0.25, 0.25, 0.2642], ["Ge", 0.0, 0.5, 0.2642], ["Ge", 0.25, 0.75, 0.2642], ["Ge", 0.5, 0.0, 0.2642], ["Ge", 0.75, 0.25, 0.2642], ["Ge", 0.5, 0.5, 0.2642], ["Ge", 0.75, 0.75, 0.2642], ["Ge", 0.125, 0.375, 0.2202], ["Ge", 0.375, 0.125, 0.2202], ["Ge", 0.125, 0.875, 0.2202], ["Ge", 0.375, 0.625, 0.2202], ["Ge", 0.625, 0.375, 0.2202], ["Ge", 0.875, 0.125, 0.2202], ["Ge", 0.625, 0.875, 0.2202], ["Ge", 0.875, 0.625, 0.2202], ["Ge", 0.0, 0.25, 0.1761], ["Ge", 0.25, 0.0, 0.1761], ["Ge", 0.0, 0.75, 0.1761], ["Ge", 0.25, 0.5, 0.1761], ["Ge", 0.5, 0.25, 0.1761], ["Ge", 0.75, 0.0, 0.1761], ["Ge", 0.5, 0.75, 0.1761], ["Ge", 0.75, 0.5, 0.1761], ["Ge", 0.125, 0.125, 0.1321], ["Ge", 0.375, 0.375, 0.1321], ["Ge", 0.125, 0.625, 0.1321], ["Ge", 0.375, 0.875, 0.1321], ["Ge", 0.625, 0.125, 0.1321], ["Ge", 0.875, 0.375, 0.1321], ["Ge", 0.625, 0.625, 0.1321], ["Ge", 0.875, 0.875, 0.1321], ["Ge", 0.0036, 0.9959, 0.088], ["Ge", 0.2529, 0.251, 0.0855], ["Ge", 0.0038, 0.4927, 0.0858], ["Ge", 0.2526, 0.7507, 0.0871], ["Ge", 0.4965, 0.9983, 0.0866], ["Ge", 0.7551, 0.2489, 0.0872], ["Ge", 0.5015, 0.4954, 0.0852], ["Ge", 0.7555, 0.7454, 0.0865], ["Ge", 0.1363, 0.3786, 0.0383], ["Ge", 0.3832, 0.1301, 0.0393], ["Ge", 0.1376, 0.8842, 0.0427], ["Ge", 0.3635, 0.6184, 0.0418], ["Ge", 0.6488, 0.3844, 0.0413], ["Ge", 0.8821, 0.1189, 0.0442], ["Ge", 0.6186, 0.8647, 0.0449], ["Ge", 0.8812, 0.6183, 0.0403], ["Ge", 0.0238, 0.2238, 0.998], ["Ge", 0.244, 0.0228, 0.9918], ["Ge", 0.0252, 0.7452, 0.001], ["Ge", 0.2263, 0.5325, 0.9829], ["Ge", 0.5376, 0.2386, 0.999], ["Ge", 0.7283, 0.0101, 0.005], ["Ge", 0.505, 0.7298, 0.9984], ["Ge", 0.7423, 0.5474, 0.983], ["O", 0.24, 0.4844, 0.8689], ["O", 0.7673, 0.5149, 0.5547], ["O", 0.2508, 0.5, 0.5489], ["O", 0.7141, 0.4417, 0.9405], ["O", 0.2699, 0.2589, 0.5551], ["O", 0.903, 0.1103, 0.742], ["O", 0.275, 0.7388, 0.8854], ["O", 0.9699, 0.7336, 0.8772], ["O", 0.2894, 0.8544, 0.7748], ["O", 0.7972, 0.0072, 0.5563], ["O", 0.1294, 0.1239, 0.9684], ["Sc", 0.6591, 0.3936, 0.5938], ["Sc", 0.4106, 0.155, 0.569], ["O", 0.9246, 0.716, 0.635], ["O", 0.0266, 0.8805, 0.7093], ["Sc", 0.0789, 0.4787, 0.7499], ["O", 0.5161, 0.5375, 0.5773], ["Sc", 0.9115, 0.8972, 0.6585], ["O", 0.7714, 0.4867, 0.6444], ["Sc", 0.2175, 0.2394, 0.7443], ["O", 0.2205, 0.2604, 0.8868], ["O", 0.7943, 0.937, 0.7092], ["O", 0.1548, 0.1007, 0.7171], ["Sc", 0.5854, 0.6347, 0.8446], ["Sc", 0.8704, 0.6766, 0.8292], ["Sc", 0.8319, 0.7992, 0.9205], ["O", 0.1428, 0.6693, 0.9702], ["Sc", 0.728, 0.1107, 0.7138], ["Sc", 0.6991, 0.3857, 0.6884], ["Sc", 0.9575, 0.9892, 0.8479], ["O", 0.8111, 0.9492, 0.8824], ["O", 0.1829, 0.1935, 0.4747], ["Sc", 0.144, 0.1302, 0.5294], ["Sc", 0.6435, 0.6318, 0.5303], ["O", 0.3372, 0.9983, 0.8557], ["O", 0.0312, 0.1392, 0.8606], ["O", 0.2491, 0.5196, 0.734], ["O", 0.5057, 0.6352, 0.7866], ["O", 0.9962, 0.3858, 0.8819], ["O", 0.2625, 0.7938, 0.4987], ["Sc", 0.1065, 0.7731, 0.9119], ["Sc", 0.4585, 0.8136, 0.7835], ["O", 0.0437, 0.5625, 0.6957], ["O", 0.5604, 0.4868, 0.721], ["O", 0.0172, 0.4973, 0.5716], ["O", 0.5422, 0.1857, 0.8294], ["O", 0.3839, 0.1558, 0.6306], ["Sc", 0.721, 0.1925, 0.8159], ["O", 0.8277, 0.8149, 0.7963], ["Sc", 0.6714, 0.8962, 0.5784], ["O", 0.9962, 0.4786, 0.4922], ["Sc", 0.4364, 0.6869, 0.6001], ["O", 0.7458, 0.7028, 0.7023], ["Sc", 0.1121, 0.5861, 0.5255], ["Sc", 0.2107, 0.8944, 0.8282], ["O", 0.0713, 0.3253, 0.7199], ["O", 0.2896, 0.9821, 0.9403], ["O", 0.8027, 0.2427, 0.6845], ["Sc", 0.6543, 0.6164, 0.7443], ["O", 0.6362, 0.1327, 0.4632], ["O", 0.0336, 0.9999, 0.494], ["Al", 0.4092, 0.7748, 0.6833], ["O", 0.1462, 0.3432, 0.7978], ["Sc", 0.8881, 0.3755, 0.5381], ["Sc", 0.9132, 0.9383, 0.7562], ["Sc", 0.4028, 0.3107, 0.6572], ["O", 0.3072, 0.7881, 0.5792], ["O", 0.0345, 0.9763, 0.5703], ["Sc", 0.294, 0.3258, 0.8325], ["Sc", 0.0044, 0.2895, 0.8308], ["Sc", 0.9782, 0.1848, 0.696], ["O", 0.322, 0.1834, 0.7931], ["O", 0.7978, 0.4857, 0.7314], ["O", 0.6917, 0.6848, 0.4748], ["O", 0.987, 0.8272, 0.9553], ["O", 0.1358, 0.6255, 0.4599], ["Sc", 0.8438, 0.336, 0.9144], ["Sc", 0.8986, 0.1286, 0.5876], ["Sc", 0.1603, 0.3737, 0.5821], ["Sc", 0.5212, 0.471, 0.9394], ["O", 0.5204, 0.521, 0.496], ["O", 0.7947, 0.2797, 0.5807], ["Al", 0.4818, 0.0468, 0.8388], ["Sc", 0.4158, 0.4274, 0.5378], ["O", 0.5636, 0.9931, 0.8836], ["Sc", 0.1874, 0.934, 0.7247], ["Sc", 0.6995, 0.0646, 0.9144], ["O", 0.5817, 0.0242, 0.6848], ["Sc", 0.8708, 0.5965, 0.6785], ["O", 0.0303, 0.7376, 0.5449], ["O", 0.4803, 0.9602, 0.4862], ["O", 0.8422, 0.325, 0.8073], ["O", 0.6509, 0.218, 0.7559], ["Sc", 0.4163, 0.5061, 0.7539], ["Sc", 0.4798, 0.2426, 0.7715], ["Sc", 0.4136, 0.8893, 0.5355], ["Sc", 0.4514, 0.998, 0.6462], ["O", 0.7965, 0.6628, 0.9525], ["Sc", 0.1671, 0.8652, 0.5533], ["O", 0.4821, 0.5455, 0.8833], ["O", 0.3773, 0.2918, 0.7187], ["O", 0.8144, 0.3013, 0.4879], ["O", 0.7579, 0.2096, 0.8841], ["Sc", 0.2085, 0.5439, 0.6737], ["O", 0.7273, 0.7317, 0.8657], ["O", 0.4277, 0.3941, 0.7991], ["O", 0.5508, 0.9594, 0.7988], ["O", 0.1107, 0.9316, 0.8818], ["O", 0.7628, 0.9435, 0.9572], ["O", 0.3482, 0.5495, 0.946], ["O", 0.3237, 0.9043, 0.6843], ["O", 0.8031, 0.0392, 0.8112], ["O", 0.7858, 0.7645, 0.5535], ["Sc", 0.7005, 0.8966, 0.8343], ["Al", 0.1453, 0.3956, 0.9006], ["Sc", 0.9114, 0.8931, 0.5321], ["O", 0.5043, 0.9967, 0.5817], ["O", 0.1391, 0.4383, 0.9513], ["O", 0.5091, 0.8109, 0.642], ["O", 0.4779, 0.7957, 0.9503], ["O", 0.9424, 0.0724, 0.6453], ["O", 0.5703, 0.3449, 0.647], ["O", 0.6364, 0.1231, 0.9765], ["O", 0.9253, 0.2632, 0.9587], ["O", 0.5429, 0.7694, 0.5546], ["Al", 0.3315, 0.5905, 0.8922], ["O", 0.4825, 0.3103, 0.9547], ["Sc", 0.8947, 0.642, 0.5804], ["O", 0.584, 0.5926, 0.9831], ["O", 0.3437, 0.6509, 0.6607], ["Sc", 0.6559, 0.8509, 0.6838], ["O", 0.2775, 0.0146, 0.5452], ["O", 0.2489, 0.4037, 0.6378], ["Sc", 0.1787, 0.0931, 0.9022], ["O", 0.7263, 0.5647, 0.8061], ["O", 0.5133, 0.2987, 0.5616], ["O", 0.5154, 0.7705, 0.7238], ["O", 0.7466, 0.8857, 0.6321], ["Al", 0.8279, 0.4638, 0.784], ["O", 0.3719, 0.3716, 0.4672], ["O", 0.0628, 0.9384, 0.7982], ["O", 0.9607, 0.5405, 0.7942], ["O", 0.8729, 0.8666, 0.4644], ["O", 0.4931, 0.7848, 0.848], ["Sc", 0.4187, 0.8701, 0.9009], ["O", 0.0267, 0.2441, 0.5604]]}, "structure_after_r2scan": {"lattice_angstrom": [[11.361, 0.0, 0.0], [0.0, 11.361, 0.0], [0.0, 0.0, 32.25]], "sites_fractional": [["Ge", 0.9756, 0.9711, 0.4416], ["Ge", 0.2611, 0.2673, 0.4387], ["Ge", 0.0172, 0.5163, 0.4395], ["Ge", 0.2286, 0.7422, 0.4451], ["Ge", 0.5286, 0.025, 0.4416], ["Ge", 0.7355, 0.2362, 0.4446], ["Ge", 0.4725, 0.4745, 0.444], ["Ge", 0.7579, 0.7634, 0.4376], ["Ge", 0.1282, 0.3799, 0.3953], ["Ge", 0.3798, 0.1274, 0.3987], ["Ge", 0.121, 0.8723, 0.3973], ["Ge", 0.3739, 0.629, 0.4019], ["Ge", 0.6223, 0.3724, 0.4001], ["Ge", 0.8734, 0.1253, 0.4001], ["Ge", 0.6275, 0.8834, 0.3958], ["Ge", 0.8754, 0.6265, 0.3968], ["Ge", 0.9998, 0.2489, 0.3539], ["Ge", 0.2509, 0.0014, 0.3543], ["Ge", 0.0002, 0.7482, 0.3517], ["Ge", 0.2532, 0.5068, 0.3527], ["Ge", 0.5007, 0.2507, 0.3527], ["Ge", 0.7538, 0.0039, 0.3519], ["Ge", 0.5003, 0.7511, 0.3544], ["Ge", 0.7473, 0.4985, 0.3541], ["Ge", 0.125, 0.125, 0.3082], ["Ge", 0.375, 0.375, 0.3082], ["Ge", 0.125, 0.625, 0.3082], ["Ge", 0.375, 0.875, 0.3082], ["Ge", 0.625, 0.125, 0.3082], ["Ge", 0.875, 0.375, 0.3082], ["Ge", 0.625, 0.625, 0.3082], ["Ge", 0.875, 0.875, 0.3082], ["Ge", 0.0, 0.0, 0.2642], ["Ge", 0.25, 0.25, 0.2642], ["Ge", 0.0, 0.5, 0.2642], ["Ge", 0.25, 0.75, 0.2642], ["Ge", 0.5, 0.0, 0.2642], ["Ge", 0.75, 0.25, 0.2642], ["Ge", 0.5, 0.5, 0.2642], ["Ge", 0.75, 0.75, 0.2642], ["Ge", 0.125, 0.375, 0.2202], ["Ge", 0.375, 0.125, 0.2202], ["Ge", 0.125, 0.875, 0.2202], ["Ge", 0.375, 0.625, 0.2202], ["Ge", 0.625, 0.375, 0.2202], ["Ge", 0.875, 0.125, 0.2202], ["Ge", 0.625, 0.875, 0.2202], ["Ge", 0.875, 0.625, 0.2202], ["Ge", 0.0, 0.25, 0.1761], ["Ge", 0.25, 0.0, 0.1761], ["Ge", 0.0, 0.75, 0.1761], ["Ge", 0.25, 0.5, 0.1761], ["Ge", 0.5, 0.25, 0.1761], ["Ge", 0.75, 0.0, 0.1761], ["Ge", 0.5, 0.75, 0.1761], ["Ge", 0.75, 0.5, 0.1761], ["Ge", 0.125, 0.125, 0.1321], ["Ge", 0.375, 0.375, 0.1321], ["Ge", 0.125, 0.625, 0.1321], ["Ge", 0.375, 0.875, 0.1321], ["Ge", 0.625, 0.125, 0.1321], ["Ge", 0.875, 0.375, 0.1321], ["Ge", 0.625, 0.625, 0.1321], ["Ge", 0.875, 0.875, 0.1321], ["Ge", 0.0001, 0.9976, 0.0892], ["Ge", 0.2528, 0.2479, 0.0846], ["Ge", 0.0008, 0.4948, 0.0861], ["Ge", 0.2535, 0.7483, 0.0881], ["Ge", 0.4948, 0.9963, 0.0865], ["Ge", 0.751, 0.2516, 0.0877], ["Ge", 0.4985, 0.4979, 0.0853], ["Ge", 0.7535, 0.7465, 0.0871], ["Ge", 0.125, 0.3712, 0.0387], ["Ge", 0.3745, 0.1174, 0.0368], ["Ge", 0.1261, 0.8745, 0.0456], ["Ge", 0.3535, 0.6113, 0.0412], ["Ge", 0.6387, 0.3808, 0.0406], ["Ge", 0.8705, 0.1146, 0.0458], ["Ge", 0.6124, 0.8585, 0.0446], ["Ge", 0.8738, 0.6174, 0.0401], ["Ge", 0.0055, 0.2184, 0.9998], ["Ge", 0.2205, 0.0027, 0.993], ["Ge", 0.0204, 0.7382, 0.0016], ["Ge", 0.2053, 0.5145, 0.9842], ["Ge", 0.5325, 0.2272, 0.9997], ["Ge", 0.7233, 0.0026, 0.0059], ["Ge", 0.4929, 0.7256, 0.9989], ["Ge", 0.7295, 0.5423, 0.9846], ["O", 0.2232, 0.4593, 0.8696], ["O", 0.7511, 0.5153, 0.5546], ["O", 0.2362, 0.4991, 0.5483], ["O", 0.703, 0.4362, 0.9416], ["O", 0.2549, 0.2579, 0.5541], ["O", 0.8676, 0.1125, 0.7389], ["O", 0.2644, 0.7084, 0.8942], ["O", 0.9622, 0.7458, 0.8763], ["O", 0.2708, 0.8752, 0.7738], ["O", 0.7804, 0.0054, 0.5556], ["O", 0.1085, 0.1121, 0.9735], ["Sc", 0.6374, 0.3915, 0.5934], ["Sc", 0.3943, 0.1501, 0.5671], ["O", 0.893, 0.7105, 0.635], ["O", 0.9931, 0.8762, 0.7073], ["Sc", 0.0487, 0.4712, 0.7493], ["O", 0.4974, 0.5331, 0.5763], ["Sc", 0.8778, 0.8922, 0.6576], ["O", 0.7373, 0.4814, 0.645], ["Sc", 0.1795, 0.2295, 0.7419], ["O", 0.1831, 0.24, 0.8881], ["O", 0.7615, 0.9306, 0.7091], ["O", 0.1191, 0.0977, 0.7112], ["Sc", 0.5659, 0.6256, 0.8463], ["Sc", 0.8593, 0.6715, 0.8314], ["Sc", 0.8266, 0.7937, 0.9222], ["O", 0.1353, 0.6588, 0.9734], ["Sc", 0.695, 0.1037, 0.7108], ["Sc", 0.664, 0.3789, 0.6884], ["Sc", 0.9506, 0.9474, 0.8438], ["O", 0.8097, 0.9415, 0.8827], ["O", 0.1697, 0.1968, 0.4736], ["Sc", 0.1292, 0.1317, 0.5276], ["Sc", 0.6269, 0.6296, 0.5291], ["O", 0.3439, 0.9832, 0.8587], ["O", 0.9946, 0.1164, 0.8624], ["O", 0.2202, 0.5066, 0.7335], ["O", 0.4738, 0.62, 0.7888], ["O", 0.9708, 0.3735, 0.8795], ["O", 0.2526, 0.7959, 0.4961], ["Sc", 0.1088, 0.7847, 0.9112], ["Sc", 0.4288, 0.8042, 0.7859], ["O", 0.013, 0.5563, 0.696], ["O", 0.5248, 0.475, 0.7218], ["O", 0.0021, 0.4995, 0.5711], ["O", 0.514, 0.1702, 0.827], ["O", 0.3598, 0.1478, 0.6285], ["Sc", 0.6933, 0.186, 0.8137], ["O", 0.8439, 0.8225, 0.8031], ["Sc", 0.6518, 0.8944, 0.5762], ["O", 0.9843, 0.4792, 0.4916], ["Sc", 0.4123, 0.6822, 0.5984], ["O", 0.7122, 0.6963, 0.7038], ["Sc", 0.0978, 0.5868, 0.5252], ["Sc", 0.2086, 0.9841, 0.816], ["O", 0.039, 0.3199, 0.7185], ["O", 0.2312, 0.9437, 0.9409], ["O", 0.7675, 0.2377, 0.6816], ["Sc", 0.6193, 0.6058, 0.7446], ["O", 0.6292, 0.1309, 0.462], ["O", 0.0287, 0.9922, 0.4926], ["Al", 0.3752, 0.7669, 0.6832], ["O", 0.1108, 0.3225, 0.7984], ["Sc", 0.8719, 0.3759, 0.5372], ["Sc", 0.8865, 0.9443, 0.7546], ["Sc", 0.373, 0.2997, 0.6568], ["O", 0.2871, 0.7884, 0.5769], ["O", 0.0185, 0.9818, 0.5678], ["Sc", 0.2576, 0.3039, 0.8333], ["Sc", 0.9676, 0.2649, 0.831], ["Sc", 0.943, 0.1837, 0.6925], ["O", 0.2731, 0.1466, 0.7933], ["O", 0.7651, 0.4793, 0.7312], ["O", 0.6802, 0.6855, 0.4744], ["O", 0.9844, 0.8202, 0.9555], ["O", 0.127, 0.6237, 0.4599], ["Sc", 0.8258, 0.3287, 0.9152], ["Sc", 0.8806, 0.1274, 0.5852], ["Sc", 0.1431, 0.372, 0.5801], ["Sc", 0.5112, 0.4582, 0.9417], ["O", 0.5091, 0.5177, 0.4951], ["O", 0.7783, 0.2805, 0.5798], ["Al", 0.4823, 0.027, 0.8415], ["Sc", 0.3999, 0.4227, 0.5359], ["O", 0.5796, 0.9834, 0.8811], ["Sc", 0.1527, 0.932, 0.7225], ["Sc", 0.7049, 0.0586, 0.9143], ["O", 0.547, 0.0152, 0.6845], ["Sc", 0.8377, 0.5913, 0.6784], ["O", 0.0141, 0.74, 0.5439], ["O", 0.4768, 0.9583, 0.4864], ["O", 0.8127, 0.3207, 0.8055], ["O", 0.6145, 0.2081, 0.7537], ["Sc", 0.385, 0.491, 0.7565], ["Sc", 0.4442, 0.2136, 0.7696], ["Sc", 0.3977, 0.885, 0.533], ["Sc", 0.4205, 0.9875, 0.6441], ["O", 0.7877, 0.656, 0.9535], ["Sc", 0.1502, 0.8696, 0.5492], ["O", 0.4676, 0.5294, 0.8854], ["O", 0.3436, 0.2678, 0.7181], ["O", 0.8029, 0.2991, 0.4872], ["O", 0.7428, 0.208, 0.8822], ["Sc", 0.178, 0.5354, 0.6731], ["O", 0.7146, 0.7243, 0.8655], ["O", 0.3871, 0.3638, 0.7973], ["O", 0.5382, 0.9381, 0.7994], ["O", 0.1134, 0.9301, 0.8721], ["O", 0.7646, 0.9381, 0.9584], ["O", 0.3321, 0.517, 0.9489], ["O", 0.2909, 0.897, 0.683], ["O", 0.7756, 0.0355, 0.8093], ["O", 0.7692, 0.7653, 0.5523], ["Sc", 0.6911, 0.8916, 0.8366], ["Al", 0.1165, 0.382, 0.9005], ["Sc", 0.8954, 0.8922, 0.5302], ["O", 0.4849, 0.9907, 0.5811], ["O", 0.1096, 0.434, 0.9498], ["O", 0.4775, 0.8016, 0.6427], ["O", 0.4624, 0.7961, 0.9519], ["O", 0.9097, 0.0665, 0.6435], ["O", 0.5387, 0.3399, 0.646], ["O", 0.6367, 0.1169, 0.9773], ["O", 0.9164, 0.2437, 0.9558], ["O", 0.5236, 0.7646, 0.5544], ["Al", 0.3148, 0.561, 0.8959], ["O", 0.4793, 0.2944, 0.9544], ["Sc", 0.8771, 0.6427, 0.5786], ["O", 0.5721, 0.5902, 0.982], ["O", 0.3094, 0.6446, 0.6596], ["Sc", 0.6222, 0.8427, 0.6841], ["O", 0.2639, 0.0154, 0.5426], ["O", 0.2216, 0.3953, 0.638], ["Sc", 0.1208, 0.0846, 0.9073], ["O", 0.7018, 0.5657, 0.8051], ["O", 0.4972, 0.2944, 0.5601], ["O", 0.4789, 0.7591, 0.7248], ["O", 0.7124, 0.8776, 0.632], ["Al", 0.8006, 0.4614, 0.7836], ["O", 0.3621, 0.3698, 0.466], ["O", 0.0467, 0.9673, 0.7884], ["O", 0.9344, 0.5364, 0.7935], ["O", 0.8624, 0.8663, 0.4633], ["O", 0.4709, 0.77, 0.8502], ["Sc", 0.3867, 0.843, 0.9], ["O", 0.0106, 0.2456, 0.559]]}, "definitions": "The barrier for holes is the channel's valence edge less the insulator's, and that for electrons is the insulator's conduction edge less the channel's. By our own rule, the glass's valence edge passes over one filled level for every 20 anions, which in oxides usually puts it 0.2 to 0.7 eV under the highest, and with nitrogen can put it further. Its conduction edge passes over up to as many empty levels that are spread over fewer than ten atoms.", "run_times": ["r²SCAN and HSE06 on the channel's crystal in our DFT code (8 atoms): 44 s on 16 vCPUs (Intel Xeon).", "melt, quench and vibrations of the glass with PET-MAD, 6 runs (105 atoms): 1,690 to 1,758 s each on 4 vCPUs (AMD EPYC).", "r²SCAN relaxation of the glass in our DFT code, 6 runs (105 atoms): 90 to 302 s each on 16 vCPUs (AMD EPYC, Intel Xeon).", "levels of the glass in our DFT code, once with HSE06 and twice with dielectric-dependent PBE0, 6 runs (105 atoms): 228 to 776 s each on 16 vCPUs (AMD EPYC, Intel Xeon).", "melt and quench of the insulator on the channel with PET-MAD, 10 runs (234 atoms): 548 to 1,696 s each on 16 vCPUs (AMD EPYC, Intel Xeon).", "r²SCAN relaxation of the stack in our DFT code, 10 runs (234 atoms): 271 to 875 s each on 16 vCPUs (AMD EPYC, Intel Xeon)."]}